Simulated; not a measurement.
{"formula": "RbMgFeF6", "space_group": "Imma", "property": "magnetic ground state among collinear orders", "method": {"name": "r²SCAN+U (U = 2.5 eV on Fe)", "program": "dft", "known_error": "On oxides and halides with a U in our tests, it told rightly whether a magnet has a net moment or is an antiferromagnet in 158 of 184, missed measured ordered moments by 0.3 μB on average, and gave an order to 10 of 11 that really have none. Its competing phases and elements may have used any of our builds. Put on one zero, their energies agreed within 0.13 meV per atom in nine of ten, but about one magnetic run in fifty ended in another state."}, "notes": ["The moments are spins alone, and a site's is that within a sphere whose radius is about 0.4 of its atom's shortest bond.", "A label such as F3 counts that element's sites, in the structure's order.", "In our tests on five chlorides and bromides, the gap in r²SCAN with a U was up to 1.5 eV too narrow. We have tested no fluoride, whose gap may be several eV too narrow."], "caution": "Some of these results are doubtful; see the notes after them.", "structure": {"cell": {"a": 7.189, "b": 7.351, "c": 10.316}, "sites": [["Rb", "4e", 0, 0.25, 0.5983], ["Mg", "4c", 0.25, 0.25, 0.25], ["Fe", "4a", 0, 0, 0], ["F", "4e", 0, 0.25, 0.3184], ["F", "4e", 0, 0.25, 0.9327], ["F", "16j", 0.1933, 0.0549, 0.1218]], "relaxed_in": "r²SCAN+U (U = 2.5 eV on Fe)", "starting_structure": "a guess, made by putting other elements into a known structure and scaling its cell"}, "values": {"magnetic_order": "antiferromagnetic", "kind_of_order_is_decided_in_this_method": true, "net_moment_μB_per_formula_unit": 0.0, "site_moments_μB": {"Fe": [4.08, -4.08], "F3": [0.09, -0.09]}, "list_of_orders": [{"order": "the ground state's order (spins opposed in all of the Fe–Fe pairs at 3.68 Å, all at 6.29 Å and none at 7.19 Å)", "energy_meV_per_magnetic_atom": -31}, {"order": "spins opposed in all of the Fe–Fe pairs at 3.68 Å, half at 6.29 Å and all at 7.19 Å", "energy_meV_per_magnetic_atom": -31}, {"order": "spins opposed in all of the Fe–Fe pairs at 3.68 Å, none at 6.29 Å and none at 7.19 Å", "energy_meV_per_magnetic_atom": -30}, {"order": "spins opposed in half of the Fe–Fe pairs at 3.68 Å, half at 6.29 Å and none at 7.19 Å", "energy_meV_per_magnetic_atom": -15.8}, {"order": "parallel spins", "energy_meV_per_magnetic_atom": 0}]}, "ground_state": {"method": "r²SCAN+U", "program": "dft", "energy_above_hull_meV_per_atom": 4}, "notes_on_the_results": {"notes": ["By their coarse meshes of k-points, the list's energies can be several meV off.", "Spins are opposed in all of the Fe–Fe pairs at 3.68 Å. The spins form alternating (011) layers, 3.0 Å apart.", "This is the lowest state found from 11 collinear starts. The list's distances and energies, per Fe, are from rougher runs with fewer k-points, on the structure relaxed from parallel spins. With the two compared states relaxed and with the full k-points, this state lies 32 meV per Fe below parallel spins. The list leaves out further states, from −15.8 up."]}}